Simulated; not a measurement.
{"formula": "C4H10N2O", "space_group": "P2_1/c", "property": "relaxed structure and formation energy", "method": {"name": "r²SCAN+rVV10", "program": "dft", "known_error": "On molecular and organic crystals with hydrogen in our tests, none with a Hubbard U, it put 14 formation energies 0.1 eV per atom below their measured enthalpies, and made volumes 5% too small, on average. Its competing phases and elements may have used any of our builds. Put on one zero, their energies agreed within 0.13 meV per atom in nine of ten, but about one magnetic run in fifty ended in another state."}, "notes": ["The hull is built from a list of measured and predicted phases of these elements, in the same method. Most of those were relaxed by a learned potential and then loosely by DFT, which in a few left the potential's cell as it was.", "The formation energy leaves out zero-point energy, which matters with so much hydrogen, and in our tests those of compounds rich in N–H bonds lay 0.06 to 0.19 eV per atom below their measured enthalpies.", "The cohesive energy is relative to free atoms, and not to free molecules.", "An organic compound can lie far above the hull and still keep, since its bonds change only over high barriers.", "The groups are judged by their atoms' distances, and leave out bonds to metals.", "A label such as C1 counts that element's sites, in the structure's order.", "The formation energy is relative to graphite, H₂ molecules, O₂ molecules and N₂ molecules.", "Our list of phases has no other structure of this formula, so none was compared.", "In a crystal of molecules, the gap in r²SCAN+rVV10 was typically 35 to 45% narrower than by G₀W₀ in our tests."], "structure": {"cell": {"a": 7.396, "b": 7.707, "c": 9.119, "beta": 97.42}, "sites": [["C", "4e", 0.1082, 0.1868, 0.4525], ["C", "4e", 0.1552, 0.1622, 0.8573], ["C", "4e", 0.2434, 0.0152, 0.9513], ["C", "4e", 0.3583, 0.7209, 0.919], ["H", "4e", 0.014, 0.2266, 0.5292], ["H", "4e", 0.0444, 0.0817, 0.3846], ["H", "4e", 0.0317, 0.1147, 0.7898], ["H", "4e", 0.1532, 0.5284, 0.53], ["H", "4e", 0.2304, 0.1339, 0.5172], ["H", "4e", 0.2483, 0.2057, 0.7805], ["H", "4e", 0.2763, 0.6145, 0.2487], ["H", "4e", 0.368, 0.063, 0.0172], ["H", "4e", 0.3997, 0.6328, 0.7155], ["H", "4e", 0.4698, 0.4919, 0.8651], ["O", "4e", 0.3827, 0.6986, 0.0565], ["N", "4e", 0.2848, 0.6299, 0.3597], ["N", "4e", 0.4009, 0.599, 0.8232]], "relaxed_in": "r²SCAN+rVV10", "before_relaxation": {"source": "a measured one from the Crystallography Open Database", "space_group": "P2_1/c", "cell": {"a": 7.847, "b": 7.727, "c": 9.243, "beta": 95.78}, "sites": [["C", "4e", 0.1088, 0.1937, 0.4494], ["C", "4e", 0.1612, 0.1552, 0.8594], ["C", "4e", 0.2461, 0.0134, 0.9532], ["C", "4e", 0.3639, 0.7221, 0.9225], ["H", "4e", 0.026, 0.229, 0.514], ["H", "4e", 0.057, 0.097, 0.39], ["H", "4e", 0.063, 0.108, 0.798], ["H", "4e", 0.172, 0.531, 0.533], ["H", "4e", 0.214, 0.143, 0.508], ["H", "4e", 0.238, 0.191, 0.78], ["H", "4e", 0.279, 0.622, 0.264], ["H", "4e", 0.351, 0.064, 0.014], ["H", "4e", 0.408, 0.635, 0.728], ["H", "4e", 0.475, 0.505, 0.871], ["O", "4e", 0.3846, 0.7001, 0.0574], ["N", "4e", 0.2924, 0.6322, 0.3642], ["N", "4e", 0.4122, 0.6021, 0.8285]]}}, "values": {"formation_energy_eV_per_atom": -0.348, "energy_above_hull_meV_per_atom": 53, "cohesive_energy_eV_per_atom": 4.27, "band_gap_eV": 5.96, "gap_is_direct": false, "least_direct_gap_eV": 6.0, "density_g_per_cm3": 1.32, "volume_Å3_per_atom": 7.58, "magnetic_order": "none", "covalent_groups_of_non_metals_per_formula_unit": {"C4H10N2O": 1}, "dimensions_of_bonding": 0, "is_polar": false, "nearest_neighbours_Å": {"H–N": 1.01, "C–H": 1.09, "C–O": 1.26}, "neighbours": {"C1": "3 H at 1.09 Å and 1 C at 1.52 Å", "C2": "2 H at 1.10 Å (107° apart) and 2 C at 1.52 Å (C–C–C 111°)", "C3": "2 H at 1.09 and 1.10 Å (107° apart), 1 N at 1.45 Å and 1 C at 1.52 Å (N–C–C 111°)", "C4": "1 O at 1.26 Å and 2 N at 1.35 Å", "H1, H2, H3, H4, H5, H6 and H8": "1 C at 1.09 to 1.10 Å", "H7": "1 N at 1.01 Å, facing 1 O at 2.11 Å (N–H···O 144°)", "H9 and H10": "1 N at 1.02 Å, facing 1 O at 1.91 to 1.94 Å (N–H···O 153 to 175°)", "O": "1 C at 1.26 Å", "N1": "1 H at 1.01 Å and 2 C at 1.35 and 1.45 Å (C–N–C 122°)", "N2": "2 H at 1.02 Å (121° apart) and 1 C at 1.35 Å"}, "lowest_mixture_of_other_formulas": [{"formula": "NH3·H2O", "space_group": "Pbca", "share_of_atoms": 0.412, "formation_energy_eV_per_atom": -0.675}, {"formula": "NH3", "space_group": "P2_13", "share_of_atoms": 0.235, "formation_energy_eV_per_atom": -0.365, "structure_is_from": "the Materials Project"}, {"formula": "C", "share_of_atoms": 0.206}, {"formula": "CH4", "space_group": "I-43m", "share_of_atoms": 0.147, "formation_energy_eV_per_atom": -0.258, "structure_is_from": "the Materials Project"}], "energy_above_that_mixture_meV_per_atom": 53}, "measured": ["Measured at 150 K: a = 7.847 Å, b = 7.727 Å, c = 9.243 Å and β = 95.78° (Chohan et al., Acta Crystallographica E, 2007; COD 2215272). The relaxed volume is 7.6% smaller. In the measured cell, the relaxed fractional coordinates put every atom but H within 0.10 Å of its measured place, and every H within 0.26 Å. A measured place of H is often rough, above all where it was found with X-rays, which hardly see H and put it too near the atom that it is bonded to.", "Measured: volume 8.20 Å³/atom (150 K, diffraction)."], "notes_on_the_results": {"notes": ["DFT reaches this structure both by itself and after a learned potential has taken the relaxation's first steps. No distortion of lower symmetry was looked for, except any that an order of spins or orbitals brings, so the crystal may be unstable against one.", "Its volume ends 8% smaller than in the measured structure from which it began. The calculation leaves out thermal and zero-point expansion.", "The strongest bonds, judged by their lengths, form separate C₄H₁₀ON₂ groups, and the shortest contact between those is H–O at 1.91 Å. Between atoms other than H it is O–N at 2.88 Å.", "The relaxed crystal is itself among the listed phases, and the Materials Project or the COD lists a sample in its space group.", "No moments survive from a start with parallel spins.", "The band gap is indirect, from a point near k = (0.44, 0.33, −0.17) to a point near k = (0.04, 0, 0.39). The least direct gap lies at the zone-boundary point k = (0.5, 0.5, 0). Here k is in the reciprocal axes of the conventional cell."]}, "run_times": {"relaxation_and_ground_state": ["The learned potential PET-MAD, first guess at the structure, which DFT may not use (68 atoms): 25 s on 4 vCPUs (AMD EPYC).", "r²SCAN+rVV10 single point, 2 runs (68 atoms, 3×3×3 k-mesh, spin-polarised): 9 to 12 s each on 16 vCPUs (AMD EPYC).", "r²SCAN+rVV10 relaxation, 5 runs (68 atoms): from 8 s (12 k-points, 8 steps) to 37 s (3×3×3 k-mesh, 13 steps) on 16 vCPUs, summing to 1.7 min.", "r²SCAN+rVV10 single point with band energies, 3 runs (68 atoms, 3×3×3 k-mesh): from 11 s (bands at 27 k-points) to 18 s (bands at 70 k-points) on 16 vCPUs (AMD EPYC), summing to 44 s.", "Together these used 46 vCPU-minutes."]}}